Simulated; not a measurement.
{"material": "amorphous SiO₂/largely crystalline HfO₂ with an oxide layer of 50% Ta and 50% Zr, at 10.9×10¹⁴ cations/cm²", "family": "thinner and thicker dipole layers between amorphous silica and largely crystalline hafnia", "design": {"dopant": "Ta", "codopant": "Zr", "share": 50, "cations": 12}, "added_cations_1e14_per_cm2": {"Ta": 5.44, "Zr": 5.44}, "method": "Learned potentials made this structure. NEP89 quenched the two films, and PET-MAD relaxed them, and then, with every mass set to 25 u, melted the middle of the stack at 5000 K, held it at 3200 K for 4.5 ps, cooled it to 1400 K in 9 ps and then to 100 K, and relaxed it. r²SCAN at 500 eV (PAW, Γ point, dipole correction) then relaxed it for up to 12 steps, towards 0.12 eV/Å. Atoms tagged 0 stayed where the potentials put them, and those tagged 2 moved as one body. The undoped stacks' and crystalline oxides' values were calculated beforehand in the DFT code, with the same PAW files. A threshold shift is the vacuum step of a blank, which is the same stack with a layer of HfO₂, less this stack's. The blank's layer has as many cations as this one. What HSE06 adds to the blank is taken from a blank with eight. No cell was tested for whether bonds still join the silica to the hafnia.", "check_against_measurements": "At this dose the method failed its check. With La, Al and Y, mean shifts from the blank were 0.37 V off, where predicting no shift gives 0.29, though the three came out in the measured order. From the stack with no layer, which wasn't the check's zero, they were 0.20 V off. The measured values were interpolated or scaled from other doses, and the other elements and quantities are unchecked at this one. Measured with Ta alone, in other stacks: about +0.1 V from a cap of unknown dose (Sato et al., VLSI Symposium 2008). No measured shift was compared for Zr.", "limits": "There is no silicon channel, gate metal or fixed charge, and the layer was put at the interface by hand. The potentials have no explicit long-range electrostatics. PET-MAD's energies favour large dipoles more than r²SCAN's do, so it probably exaggerates differences between layers. The slab's free faces can set its gap. The melt's height is fixed by an assumed volume for each oxide, which the added thickness mostly repeats.", "note": "This is one small glass. Its step scatters from glass to glass by 0.6 to 1.2 V, depending on the layer, so only the mean of many is a prediction. A state's shares are as the DFT code divides it among the atoms, and another division would give other shares.", "zero_of_the_shifts": "The blank only adds HfO₂ to HfO₂, which should shift nothing, yet its vacuum step lies 0.41 ± 0.05 V from that of the stack with no layer, for an unknown cause. So the zero of these shifts is unsure by about that much, and those from the blank were mostly more negative than the measured ones. This layer's mean shift is negative from the blank and positive from the stack with no layer, so the calculation doesn't show which way it moves a threshold.", "threshold_shift_of_all_cells_V": {"mean": -0.177, "standard_error": 0.065, "cells": 128, "mean_from_the_stack_with_no_layer": 0.232}, "r2SCAN": {"vacuum_step_hafnia_less_silica_eV": -1.367, "slab_gap_eV": 4.138, "highest_filled_state_shares": {"Si": 0.0, "O": 0.95, "Hf": 0.04, "Zr": 0.0, "Ta": 0.0}, "lowest_empty_state_shares": {"Si": 0.01, "O": 0.33, "Hf": 0.03, "Zr": 0.18, "Ta": 0.46}, "threshold_shift_V": -0.883, "largest_force_left_eV_per_angstrom": 0.116, "dopants": {"Ta": {"effective_coordination_number": 4.86, "oxygen_bond_angstrom": 1.916, "share_of_its_oxygens_on_Si": 0.15, "share_of_its_oxygens_on_Hf": 0.44}, "Zr": {"effective_coordination_number": 5.45, "oxygen_bond_angstrom": 2.07, "share_of_its_oxygens_on_Si": 0.21, "share_of_its_oxygens_on_Hf": 0.41}}, "Si_O_Si_bridges": 42, "oxygens_on_one_Si": 12, "O_O_bonds": 0}, "structure_from_the_learned_potentials": {"cell_angstrom": [10.5, 10.5, 31.0], "elements": "Si O O O O Si Si O O O Si O Si O O Si Si O Si Si O O O O O O O Si O O Si O O O O O O O Si O Si Si O O Si O Si O O O O Si O O O O Si O O O Si O O Si O O Si O O Si Si Si O Hf Hf O O O O O O O O Hf O Hf O O O O O Hf O Hf O Hf O O O O O Hf Hf O O Hf Hf O O O O O Hf Hf O O O O Hf Hf O O O O Hf Hf O O O O Hf Hf O O Hf Hf O Hf Hf O O O Hf O O Zr Ta O O O O O Ta Zr Ta O O O O Zr Zr O O O O O O O O O O O Ta O Zr Ta O O O O Ta Zr O", "tags": "000001011011011100101010101100101100001101100101011011011110000110100100221222121111112221212121122121112212111222111122122112111222222112212211111111111111111111111111111111111111111", "positions_angstrom": [[2.89, 8.423, 5.801], [7.888, 6.806, 6.149], [8.286, 2.009, 7.127], [9.665, 8.575, 5.653], [4.387, 8.602, 5.225], [0.848, 2.423, 12.298], [6.776, 9.222, 8.682], [4.032, 3.264, 9.796], [7.706, 3.643, 12.466], [8.072, 8.752, 7.818], [9.698, 8.651, 11.194], [9.44, 4.886, 10.928], [1.938, 3.24, 6.868], [7.156, 10.463, 9.659], [3.218, 1.016, 20.184], [8.733, 5.926, 9.903], [1.843, 8.073, 8.342], [3.144, 2.26, 6.388], [5.981, 6.813, 10.587], [1.388, 6.0, 6.342], [6.152, 2.407, 10.653], [4.971, 0.527, 5.635], [2.06, 6.211, 11.782], [1.742, 9.541, 5.443], [7.131, 5.757, 10.231], [8.966, 5.626, 8.337], [9.362, 7.382, 10.239], [9.048, 7.846, 16.848], [0.643, 9.047, 7.8], [0.4, 2.81, 6.563], [0.474, 0.761, 9.992], [2.182, 4.626, 6.105], [4.405, 6.438, 10.41], [5.516, 2.572, 13.335], [7.006, 9.18, 5.39], [5.868, 2.868, 6.08], [1.496, 6.551, 7.874], [10.315, 5.756, 6.045], [3.056, 7.155, 10.976], [6.251, 8.059, 9.636], [8.16, 8.385, 6.224], [6.668, 2.453, 12.173], [3.803, 6.32, 16.823], [10.125, 0.452, 6.173], [8.85, 5.644, 6.714], [2.066, 1.179, 9.792], [0.329, 9.528, 6.263], [2.29, 8.062, 9.87], [4.987, 1.571, 8.139], [10.402, 1.594, 11.258], [10.367, 3.52, 13.007], [9.874, 1.693, 7.145], [0.064, 9.732, 10.335], [7.453, 1.048, 12.237], [2.157, 7.042, 5.365], [5.598, 9.814, 11.67], [7.098, 10.287, 11.296], [1.903, 3.214, 11.306], [8.259, 9.217, 11.69], [5.635, 9.435, 7.555], [4.702, 1.822, 6.546], [6.578, 3.609, 8.441], [3.113, 8.473, 7.418], [9.119, 4.419, 12.447], [0.022, 8.249, 12.527], [1.97, 3.516, 8.452], [2.486, 2.795, 9.837], [10.328, 1.296, 8.629], [8.047, 4.34, 6.249], [5.449, 2.712, 9.245], [7.188, 3.207, 6.971], [5.518, 9.542, 5.942], [3.491, 2.133, 23.947], [10.49, 0.663, 25.34], [1.583, 7.689, 20.206], [6.986, 2.133, 23.952], [5.236, 4.62, 25.717], [5.242, 7.062, 25.768], [5.27, 8.76, 22.135], [5.242, 9.87, 25.713], [7.049, 1.312, 20.167], [5.933, 5.179, 14.841], [8.653, 8.805, 22.052], [3.436, 10.071, 21.669], [3.509, 8.612, 20.261], [0.059, 5.061, 21.616], [10.488, 4.661, 23.76], [10.485, 7.384, 23.955], [10.496, 9.912, 23.756], [6.266, 9.539, 14.193], [1.743, 9.867, 25.711], [5.237, 7.468, 20.514], [3.488, 4.662, 23.761], [3.602, 4.864, 21.567], [10.488, 2.136, 23.954], [7.059, 4.975, 21.596], [1.696, 8.816, 22.087], [3.489, 7.382, 23.957], [8.736, 4.62, 25.716], [8.78, 6.082, 21.896], [6.993, 7.38, 23.949], [5.022, 1.997, 20.138], [8.775, 7.586, 20.363], [1.84, 3.51, 22.093], [1.743, 1.809, 25.763], [3.491, 0.663, 25.338], [1.822, 6.634, 16.896], [8.735, 7.065, 25.775], [10.452, 8.917, 20.198], [7.0, 6.521, 20.174], [8.672, 3.549, 22.095], [3.495, 9.907, 23.756], [6.989, 5.914, 25.344], [8.737, 3.25, 24.242], [5.353, 3.508, 21.786], [1.713, 7.961, 18.26], [9.322, 0.359, 14.14], [4.047, 5.942, 19.761], [6.988, 0.665, 25.343], [8.738, 8.5, 24.24], [5.587, 8.29, 17.683], [1.736, 4.617, 25.716], [8.743, 9.873, 25.708], [5.246, 6.076, 21.993], [9.864, 5.112, 15.379], [1.738, 8.498, 24.24], [8.768, 0.848, 21.935], [1.666, 0.88, 21.982], [5.164, 0.744, 21.819], [5.236, 1.814, 25.77], [5.238, 3.252, 24.242], [5.242, 8.498, 24.241], [1.732, 7.059, 25.769], [6.989, 9.91, 23.759], [10.484, 5.913, 25.345], [6.98, 10.329, 21.727], [0.116, 3.595, 20.272], [1.74, 3.251, 24.24], [3.486, 5.912, 25.347], [10.404, 6.41, 20.045], [8.737, 1.813, 25.769], [6.99, 4.658, 23.761], [10.47, 10.216, 21.691], [1.197, 6.083, 14.879], [1.433, 1.441, 13.442], [5.671, 6.822, 16.142], [7.219, 3.821, 17.838], [7.674, 7.663, 15.902], [9.06, 5.539, 13.614], [1.695, 2.393, 18.496], [4.58, 7.569, 14.595], [8.927, 2.473, 18.175], [1.69, 2.256, 20.53], [8.006, 9.822, 15.11], [0.206, 2.298, 17.446], [5.178, 0.432, 18.637], [7.617, 4.007, 19.768], [8.533, 8.203, 18.328], [6.69, 2.724, 16.226], [8.831, 2.334, 20.436], [1.573, 7.385, 13.396], [8.37, 4.709, 16.648], [3.331, 3.49, 20.048], [3.385, 8.238, 12.225], [1.915, 5.03, 17.93], [9.746, 9.008, 15.931], [7.468, 0.042, 16.866], [0.056, 1.142, 20.098], [3.957, 3.556, 16.134], [0.275, 3.472, 16.026], [0.588, 0.749, 16.558], [6.133, 7.16, 12.186], [6.493, 9.765, 18.281], [6.022, 5.322, 17.59], [3.892, 4.598, 18.087], [5.175, 8.502, 13.067], [1.865, 8.946, 14.591], [10.095, 6.603, 16.775], [1.904, 6.055, 21.548], [6.841, 9.08, 20.096], [5.438, 3.447, 15.067], [0.673, 0.027, 14.702], [5.433, 3.149, 18.535]]}, "structure_after_r2SCAN": {"cell_angstrom": [10.5, 10.5, 31.0], "elements": "Si O O O O Si Si O O O Si O Si O O Si Si O Si Si O O O O O O O Si O O Si O O O O O O O Si O Si Si O O Si O Si O O O O Si O O O O Si O O O Si O O Si O O Si O O Si Si Si O Hf Hf O O O O O O O O Hf O Hf O O O O O Hf O Hf O Hf O O O O O Hf Hf O O Hf Hf O O O O O Hf Hf O O O O Hf Hf O O O O Hf Hf O O O O Hf Hf O O Hf Hf O Hf Hf O O O Hf O O Zr Ta O O O O O Ta Zr Ta O O O O Zr Zr O O O O O O O O O O O Ta O Zr Ta O O O O Ta Zr O", "tags": "000001011011011100101010101100101100001101100101011011011110000110100100221222121111112221212121122121112212111222111122122112111222222112212211111111111111111111111111111111111111111", "positions_angstrom": [[2.89, 8.423, 5.801], [7.888, 6.806, 6.149], [8.286, 2.009, 7.127], [9.665, 8.575, 5.653], [4.387, 8.602, 5.225], [0.961, 2.526, 12.279], [6.776, 9.222, 8.682], [4.072, 3.278, 9.78], [7.854, 3.69, 12.436], [8.072, 8.752, 7.818], [9.708, 8.698, 11.174], [9.539, 4.986, 10.929], [1.938, 3.24, 6.868], [7.163, 10.474, 9.65], [3.693, 1.279, 20.037], [8.773, 5.973, 9.896], [1.843, 8.073, 8.342], [3.144, 2.26, 6.388], [5.997, 6.796, 10.565], [1.388, 6.0, 6.342], [6.21, 2.437, 10.649], [4.971, 0.527, 5.635], [2.078, 6.229, 11.752], [1.742, 9.541, 5.443], [7.179, 5.769, 10.236], [8.966, 5.626, 8.337], [9.348, 7.462, 10.182], [9.407, 8.044, 16.696], [0.643, 9.047, 7.8], [0.4, 2.81, 6.563], [0.502, 0.817, 10.003], [2.182, 4.626, 6.105], [4.435, 6.385, 10.347], [5.648, 2.721, 13.311], [7.006, 9.18, 5.39], [5.868, 2.868, 6.08], [1.496, 6.551, 7.874], [10.315, 5.756, 6.045], [3.1, 7.121, 10.922], [6.249, 8.069, 9.645], [8.16, 8.385, 6.224], [6.778, 2.528, 12.151], [4.146, 6.497, 16.766], [10.125, 0.452, 6.173], [8.85, 5.644, 6.714], [2.097, 1.214, 9.795], [0.329, 9.528, 6.263], [2.305, 8.056, 9.861], [4.987, 1.571, 8.139], [10.486, 1.68, 11.272], [10.493, 3.616, 13.015], [9.874, 1.693, 7.145], [0.094, 9.791, 10.354], [7.516, 1.093, 12.236], [2.157, 7.042, 5.365], [5.599, 9.916, 11.67], [7.112, 10.341, 11.29], [1.963, 3.324, 11.257], [8.276, 9.27, 11.694], [5.635, 9.435, 7.555], [4.702, 1.822, 6.546], [6.578, 3.609, 8.441], [3.113, 8.473, 7.418], [9.246, 4.512, 12.452], [0.008, 8.244, 12.495], [1.97, 3.516, 8.452], [2.525, 2.825, 9.822], [10.328, 1.296, 8.629], [8.047, 4.34, 6.249], [5.476, 2.705, 9.245], [7.188, 3.207, 6.971], [5.518, 9.542, 5.942], [3.955, 2.451, 23.796], [10.954, 0.98, 25.189], [2.012, 7.976, 20.052], [7.45, 2.45, 23.8], [5.699, 4.938, 25.566], [5.705, 7.379, 25.616], [5.74, 9.059, 21.939], [5.706, 10.187, 25.562], [7.473, 1.71, 20.191], [6.196, 5.443, 14.736], [9.144, 9.124, 21.934], [3.904, 10.339, 21.51], [3.933, 8.876, 20.111], [0.498, 5.353, 21.455], [10.951, 4.978, 23.608], [10.949, 7.702, 23.803], [10.959, 10.23, 23.604], [6.559, 9.433, 14.05], [2.207, 10.185, 25.56], [5.674, 7.753, 20.29], [3.952, 4.979, 23.61], [4.051, 5.185, 21.44], [10.952, 2.453, 23.802], [7.5, 5.311, 21.461], [2.138, 9.123, 21.929], [3.952, 7.7, 23.806], [9.2, 4.938, 25.564], [9.224, 6.411, 21.762], [7.457, 7.698, 23.797], [5.473, 2.283, 20.083], [9.214, 7.903, 20.257], [2.265, 3.819, 21.941], [2.206, 2.126, 25.612], [3.955, 0.98, 25.187], [2.168, 6.821, 16.813], [9.198, 7.382, 25.623], [10.893, 9.22, 20.027], [7.46, 6.831, 20.022], [9.158, 3.895, 21.951], [3.958, 10.224, 23.605], [7.453, 6.232, 25.193], [9.201, 3.568, 24.091], [5.791, 3.819, 21.686], [2.125, 8.218, 18.1], [9.648, 0.52, 13.973], [4.492, 6.193, 19.62], [7.451, 0.982, 25.191], [9.202, 8.818, 24.088], [5.974, 8.38, 17.784], [2.2, 4.934, 25.564], [9.206, 10.191, 25.556], [5.691, 6.397, 21.826], [10.193, 5.237, 15.318], [2.202, 8.816, 24.088], [9.265, 1.16, 21.792], [2.106, 1.191, 21.812], [5.596, 1.033, 21.737], [5.7, 2.131, 25.618], [5.701, 3.57, 24.091], [5.705, 8.816, 24.089], [2.196, 7.377, 25.618], [7.453, 10.228, 23.608], [10.948, 6.23, 25.194], [7.438, 10.648, 21.592], [0.569, 3.888, 20.088], [2.203, 3.568, 24.088], [3.949, 6.23, 25.196], [10.832, 6.705, 19.905], [9.2, 2.131, 25.618], [7.454, 4.976, 23.609], [10.93, 10.514, 21.529], [1.486, 6.232, 14.823], [1.672, 1.622, 13.399], [5.972, 7.033, 16.066], [7.576, 4.033, 17.75], [8.012, 7.823, 15.815], [9.213, 5.629, 13.619], [2.225, 2.659, 18.35], [4.672, 7.772, 14.631], [9.252, 2.7, 18.11], [2.159, 2.549, 20.38], [8.322, 9.892, 14.827], [0.599, 2.462, 17.498], [5.807, 0.602, 18.637], [7.993, 4.309, 19.663], [8.925, 8.547, 18.153], [7.05, 2.992, 16.089], [9.273, 2.651, 20.325], [1.663, 7.52, 13.299], [8.72, 4.955, 16.596], [3.789, 3.765, 19.959], [3.478, 8.202, 12.139], [2.263, 5.278, 17.915], [10.091, 9.159, 15.714], [7.752, 0.151, 16.544], [0.505, 1.446, 19.856], [4.281, 3.769, 16.068], [0.586, 3.62, 16.057], [0.874, 0.91, 16.588], [6.13, 7.159, 12.158], [7.007, 9.881, 18.106], [6.36, 5.524, 17.478], [4.24, 4.787, 17.998], [5.248, 8.547, 13.035], [2.091, 9.163, 14.329], [10.433, 6.791, 16.705], [2.346, 6.356, 21.396], [7.441, 9.399, 19.974], [5.743, 3.689, 14.988], [0.946, 0.229, 14.691], [5.813, 3.333, 18.397]]}, "run_times": ["melt and quench of 2 cells with the learned potential PET-MAD, 64 runs (183 atoms): 2,191 to 5,471 s each on 4 vCPUs (AMD EPYC, Intel Xeon).", "r²SCAN relaxation, 128 runs (183 atoms): 156 to 1,100 s each on 16 vCPUs (AMD EPYC, Intel Xeon).", "HSE06 single point, 4 runs (183 atoms): 549 to 808 s each on 16 vCPUs (AMD EPYC)."]}